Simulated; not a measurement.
{"formula": "KAm2NbO6", "space_group": "C2/m", "property": "altermagnetism and spin splitting", "method": {"name": "r²SCAN", "program": "dft", "known_error": "Its classing of a given order agreed with a second analysis for all 137 antiferromagnets in our tests, so it is as sure as the calculated order and structure."}, "notes": ["The values leave out spin–orbit coupling.", "The remaining notes are on the crystal's structure and ground state.", "Nearly all the compounds of Am from which the hull is built are copies of like elements' compounds, so a missing competing phase is likelier than usual.", "A partly filled 5f shell has several states in r²SCAN, and a calculation can end in one that is up to 0.1 eV per atom above the lowest, with another gap and another ranking of the magnetic orders. In our tests against measurement, r²SCAN bound trivalent americium too weakly, by about 0.8 eV for each Am atom, and tetravalent by 0.4. So it can make americium divalent where it really isn't.", "The moments on americium are the spins alone, without the orbital moment. In trivalent americium, the usual kind, the orbital moment cancels the spin, so americium may really have no moment.", "r²SCAN puts the filled 5f levels of americium too high and the empty ones too low, so the real gap may be much wider than r²SCAN's, as it was by 1.5 to 2 eV in our tests of three dioxides.", "The ground state's band edges weren't searched for again with spin–orbit coupling, so its gap with that may be too wide. The ground state's two gaps alone don't show whether spin–orbit coupling has inverted the bands.", "With spin–orbit coupling a gap in r²SCAN is usually too narrow, unless the bands are inverted, so it needn't be nearer the real one than the gap without.", "r²SCAN can choose the wrong magnetic order, or give one to a crystal that really has none."], "values": {"is_altermagnet": false, "largest_spin_moment_within_a_sphere_μB": 5.43}, "structure": {"cell": {"a": 12.511, "b": 5.665, "c": 8.746, "beta": 105.95}, "sites": [["K", "4i", 0.1157, 0, 0.4798], ["Am", "4i", 0.1302, 0, 0.93], ["Am", "4i", 0.4112, 0, 0.796], ["Nb", "4i", 0.3412, 0, 0.2947], ["O", "4g", 0, 0.2494, 0], ["O", "4i", 0.3259, 0, 0.4973], ["O", "8j", 0.0469, 0.2666, 0.7106], ["O", "8j", 0.2354, 0.2361, 0.166]], "relaxed_in": "r²SCAN", "starting_structure": "a guess, made by putting other elements into another crystal's structure, with its cell estimated from like compounds, by learned potentials and a fit to DFT's volumes"}, "ground_state": {"method": "r²SCAN", "program": "dft", "energy_above_hull_meV_per_atom": 0, "magnetic_order": "antiferromagnetic"}, "notes_on_the_results": {"notes": ["In the calculated order, spins are opposed in all of the Am2–Am2 pairs at 3.65 Å and in all of the Am1–Am1 pairs at 3.78 Å. An element's sites are numbered as they come in the structure. The real crystal's pattern can be another.", "It isn't an altermagnet, since a translation takes one spin's atoms to the other's, which makes the two spins' bands the same at every k-point. None of the orders that were searched is one."]}}